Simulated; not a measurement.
{"formula": "Na4Ac3NpS8", "space_group": "R-3m", "property": "magnetic ground state among collinear orders", "method": {"name": "r²SCAN+rVV10", "program": "dft", "known_error": "On compounds of Ce, Yb and the actinides in our tests, it told rightly whether a magnet has a net moment or is an antiferromagnet in 29 of 41, and gave moments to 30 of 43 that have no magnetic order."}, "notes": ["The moments are spins alone, and a site's is that within a sphere whose radius is about 0.4 of its atom's shortest bond.", "The values with spin–orbit coupling rest on a further run, with no atom moved and the spins started along c. All the others leave it out. A small change in an actinide's spin doesn't show that the coupling matters little.", "A partly filled 5f shell has several states in r²SCAN, and a calculation can end in one that is up to 0.1 eV per atom above the lowest, with another gap and another ranking of the magnetic orders.", "The moments on neptunium are the spins alone, without the orbital moment, which opposes the spin and is usually as large or larger. The real moments on neptunium, and their order, may be quite different, or they may vanish.", "r²SCAN puts the filled 5f levels of neptunium too high and the empty ones too low, so the real gap may be much wider than r²SCAN's.", "With spin–orbit coupling a gap in r²SCAN+rVV10 is usually too narrow, so it needn't be nearer the real one than the gap without."], "caution": "Some of these results are doubtful; see the notes after them.", "structure": {"cell": {"a": 8.569, "c": 19.736}, "sites": [["Na", "3a", 0, 0, 0], ["Na", "9e", 0.5, 0, 0], ["Ac", "9d", 0.5, 0, 0.5], ["Np", "3b", 0, 0, 0.5], ["S", "6c", 0, 0, 0.2494], ["S", "18h", 0.1607, 0.8393, 0.5802]], "relaxed_in": "r²SCAN+rVV10", "starting_structure": "a calculated one from the Alexandria database"}, "values": {"magnetic_order": "ferromagnetic", "kind_of_order_is_decided_in_this_method": false, "net_moment_μB_per_formula_unit": 4.0, "magnetisation_T": 0.11, "site_moments_μB": {"Np": 3.67}, "with_spin_orbit": {"sizes_of_spin_moments_μB": {"Np": 3.53}, "net_spin_moment_μB_per_formula_unit": 3.88}, "without_it_on_the_same_k_points": {"sizes_of_spin_moments_μB": {"Np": 3.67}, "net_spin_moment_μB_per_formula_unit": 4.0}, "list_of_orders": null}, "ground_state": {"method": "r²SCAN+rVV10", "program": "dft", "energy_above_hull_meV_per_atom": 14}, "notes_on_the_results": {"notes": ["The magnetic order is undecided, since the lowest states are too close to rank with confidence. One of them has opposed spins and no net moment, and the values are for another.", "This is the lowest state found from five collinear starts. With the full k-points, and relaxed only where that promised a gain, the best other state lies within 0.1 meV per Np of it. The gap depends on the order: in r²SCAN+rVV10 and on the same k-points, another state, with opposed spins and no net moment, has a gap that is 0.07 eV wider.", "The runs that ranked the magnetic orders may have filled the f orbitals differently, so the energies of the first, rougher runs aren't listed.", "A run with spin–orbit coupling can settle in several states, so it was started both afresh and from the saved density of a run without the coupling. The start from the density gives the values with the coupling, since it ended 96 meV per Np atom below the fresh start, which had a gap of 0.91 eV. These starts can't rule out a still lower state. Each run that read the density was on the DFT code, and its time includes a repeat of the run that saved it."]}}